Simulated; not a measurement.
{"formula": "Co3Al2Si3O12", "space_group": "Ia-3d", "property": "relaxed structure and ground state", "method": {"name": "AM05", "program": "VASP 6.6.1", "in_general": "The crystal is relaxed with density functional theory in VASP, a plane-wave PAW code, using AM05, a GGA functional, with spin. DFT starts from a learned potential's guess (PET-MAD or PET-OMat) where that lies near the starting structure, and from the starting structure too where the guess goes far. A few collinear magnetic orders are tried wherever a moment survives, and the relaxation keeps the starting symmetry unless such an order lowers it. All this is at 0 K, for perfectly ordered crystals, without zero-point energy, spin–orbit coupling, a Hubbard U or long-range dispersion forces. VASP gives the energies, forces and stresses, and our own optimiser moves the atoms and the cell, with the stress corrected for the finite cutoff."}, "values": {"volume_Å3_per_atom": 9.34, "density_g_per_cm3": 4.51, "band_gap_eV": 0.61, "least_direct_gap_eV": 0.61, "magnetic_order": "antiferromagnetic", "net_spin_moment_μB_per_formula_unit": 0.0, "largest_atomic_spin_moment_μB": 2.53}, "structure": {"cell": {"a": 11.431}, "sites": [["Co", "24c", 0.125, 0, 0.25], ["Al", "16a", 0, 0, 0], ["Si", "24d", 0.375, 0, 0.25], ["O", "96h", 0.0332, 0.053, 0.6528]], "relaxed_in": "AM05", "starting_structure": "a measured one from the Crystallography Open Database", "before_relaxation": {"space_group": "Ia-3d", "cell": {"a": 11.46}, "sites": [["Co", "24c", 0.125, 0, 0.25], ["Al", "16a", 0, 0, 0], ["Si", "24d", 0.375, 0, 0.25], ["O", "96h", 0.0336, 0.0512, 0.6529]]}}, "measured": ["Measured at an unlisted temperature: a = 11.460 Å (Ross et al., American Mineralogist 81, 61, 1996; COD 9001715). The relaxed volume is 0.8% smaller. In the measured cell, the relaxed fractional coordinates put every atom within 0.03 Å of its measured place."], "notes_on_the_results": {"notes": ["Relaxed Co₃Al₂Si₃O₁₂: space group Ia-3d, 80 atoms in the primitive cell, 9.34 Å³ per atom, 4.51 g/cm³", "Neighbours: Co has 8 O (4 at 2.21 and 4 at 2.31 Å). Al has 6 O at 1.89 Å [AlO₆ octahedron]. Si has 4 O at 1.64 Å [SiO₄ tetrahedron, angles 101 to 114°]. O has 1 Si at 1.64 Å, 1 Al at 1.89 Å (Si–O–Al 129°) and 2 Co at 2.21 and 2.31 Å. The shortest Co–Si distance is 2.86 Å, Co–Al 3.20 Å, Al–Si 3.20 Å, Co–Co 3.50 Å and Si–Si 3.50 Å.", "Elemental O couldn't be calculated in AM05, so there is no formation energy.", "Magnetism: antiferromagnetic, with no net moment. Spins are parallel out to 3.50 Å, and opposed in all of the Co–Co pairs at 5.35 Å and in all at 5.72 Å. The moments within atomic spheres, whose radii are about 0.4 of each atom's shortest bond and so grow with it, are Co ±2.53, O ±0.07 μB. A doubled cell would be over our limit of 80 atoms, so spins that are one cell apart were parallel in every start.", "This is the lowest state found from four collinear starts. On the structure relaxed from parallel spins, rougher runs with fewer k-points give the states these energies in meV per Co, by the share of Co–Co pairs that are opposed: this order (none at 3.50 Å and all at 5.35 Å), −5.3; parallel, 0; half at 3.50 Å and half at 5.35 Å, +3.8; no moments, +1659. With the full k-points, and relaxed only where that promised a gain, this state lies 5.2 meV per Co below parallel spins. Relaxing this order promised next to no gain, so its structure is the one to which the parallel start relaxed. In the list, the state at +1659 is a metal.", "Band gap (AM05): 0.61 eV, direct, at H."]}, "run_times": {"this_calculation": ["The learned potential PET-OMat, first guess at the structure, which DFT may not use (80 atoms): 12 s on 4 vCPUs (Intel Xeon).", "VASP, AM05 single point, 8 runs (80 atoms): from 4.2 min (3×3×3 k-mesh, light settings) to 19 min (32 k-points, spin-polarised) on 32 vCPUs (AMD EPYC), summing to 89 min.", "The learned potential PET-OMat, finite-difference Hessian to precondition DFT's relaxation (80 atoms): 11 s on 4 vCPUs (AMD EPYC).", "VASP, AM05 relaxation (80 atoms, 3×3×3 k-mesh, spin-polarised, 3 steps): 26 min on 32 vCPUs (AMD EPYC).", "VASP, AM05 single point with band energies (80 atoms, 3×3×3 k-mesh, bands at 22 k-points, spin-polarised): 63 min on 32 vCPUs (AMD EPYC).", "Together these used 95 vCPU-hours."]}}